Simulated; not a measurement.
{"material": "amorphous Ge₉As₅Sb₅Se₈₁", "nominal_atomic_percent": {"As": 5.0, "Ge": 9.0, "Sb": 5.0, "Se": 81.0}, "how_its_cells_were_made": "A learned potential (a NEP) cooled 6 melts of about 100 atoms (starting temperature 1200 K) at 0.7 K/ps, under 0.3 GPa, and another, PET-MAD, annealed them. VASP, in r²SCAN+rVV10 without spin, then relaxed each glass's atoms and volume at 0 K. The melts were cooled under a load, which was chosen to bring six trial glasses near their measured densities. So fast a quench leaves more disorder than a real glass has, and the composition may really crystallise or unmix.", "cell": "Number 4 of 6. One cell's values scatter about the glass's.", "atoms_in_the_cell": {"As": 5, "Ge": 9, "Sb": 5, "Se": 81}, "structure": {"method": "A learned potential's quench, last relaxed in r²SCAN+rVV10 by our DFT code.", "cubic_cell_side_angstrom": 14.492, "positions_angstrom": {"As": [[13.4, 13.33, 9.97], [9.75, 9.23, 3.59], [2.79, 12.34, 7.96], [8.35, 8.41, 9.85], [3.97, 4.66, 12.52]], "Ge": [[2.67, 5.05, 2.58], [2.59, 9.25, 6.97], [10.06, 5.67, 2.28], [0.68, 1.18, 5.21], [12.91, 9.58, 1.98], [3.26, 5.56, 5.92], [2.93, 2.01, 7.14], [14.32, 10.58, 5.19], [7.84, 0.14, 5.56]], "Sb": [[0.27, 7.28, 9.96], [1.38, 8.42, 1.05], [7.72, 3.41, 5.04], [7.37, 5.12, 13.32], [9.8, 11.85, 12.37]], "Se": [[5.14, 0.71, 12.29], [10.25, 14.34, 2.98], [8.52, 0.29, 12.47], [7.9, 10.76, 9.47], [6.86, 7.31, 8.21], [2.1, 9.94, 4.74], [3.76, 0.96, 9.12], [10.62, 3.23, 12.48], [4.62, 11.41, 9.21], [5.06, 6.07, 14.12], [12.39, 9.84, 11.13], [11.98, 4.42, 13.97], [7.52, 11.26, 13.52], [4.79, 12.92, 11.77], [10.49, 0.99, 13.48], [13.01, 11.45, 3.43], [8.0, 1.89, 7.17], [13.58, 12.67, 12.34], [5.75, 12.22, 4.16], [1.91, 14.03, 9.44], [2.48, 6.97, 7.67], [13.6, 1.47, 14.32], [1.38, 5.06, 4.6], [7.52, 9.1, 2.63], [9.84, 13.39, 5.06], [3.52, 11.21, 1.88], [13.34, 14.17, 5.33], [5.04, 6.4, 4.58], [3.77, 7.2, 2.75], [7.03, 1.3, 3.66], [13.65, 8.1, 12.14], [10.01, 8.88, 7.2], [14.25, 12.45, 6.71], [4.33, 3.37, 2.77], [12.8, 1.15, 10.37], [2.04, 12.94, 1.81], [13.48, 0.66, 2.03], [6.58, 8.2, 11.53], [10.32, 6.97, 4.26], [4.86, 9.94, 7.36], [6.14, 9.88, 4.35], [10.62, 9.32, 1.35], [0.99, 4.72, 0.94], [7.65, 8.93, 13.52], [8.81, 10.87, 7.25], [10.33, 9.27, 12.25], [2.53, 7.81, 11.2], [9.13, 4.68, 9.75], [9.16, 12.82, 1.53], [0.07, 4.7, 10.32], [11.04, 5.93, 10.26], [11.37, 12.45, 9.0], [7.68, 5.41, 2.11], [2.93, 0.45, 5.33], [12.28, 9.12, 7.9], [0.1, 2.43, 3.26], [1.23, 10.49, 8.5], [3.73, 2.07, 0.86], [0.45, 0.01, 13.06], [3.62, 10.29, 14.07], [4.45, 3.84, 7.05], [2.83, 11.97, 12.71], [1.47, 6.37, 13.79], [10.98, 6.44, 0.21], [13.45, 8.5, 5.97], [8.47, 5.65, 7.7], [13.96, 7.58, 2.65], [14.25, 10.25, 0.16], [6.0, 3.7, 11.57], [0.64, 2.55, 7.17], [10.34, 3.27, 4.91], [3.94, 6.05, 10.54], [4.04, 14.37, 1.47], [6.7, 0.63, 14.03], [6.21, 13.07, 6.32], [9.79, 14.16, 9.44], [11.16, 1.43, 8.73], [10.99, 3.54, 2.64], [11.08, 12.6, 0.11], [7.6, 3.43, 0.79], [12.72, 4.92, 8.89]]}}, "density": {"method": "The volume that VASP's r²SCAN+rVV10 gave after the learned potential's quench.", "known_error": "It was about 4% under the measured density in 32 chalcogenide glasses and films.", "g_per_cm3": 4.38}, "thermal_conductivity": {"method": "Calculated by the harmonic theory of Allen and Feldman, in r²SCAN+rVV10 without spin, by our plane-wave PAW DFT code. That relaxed the cell's atoms again at its volume, to 0.003 eV/Å, and found its force constants by perturbation theory, at 300 eV and Γ. They were interpolated to 4×4×4 wavevectors, with the long-ranged forces of the Born charges. A mode's diffusivity sums its couplings to the others by the heat flux, and we gave that sum's delta function a Gaussian's standard deviation of 0.35 meV, which is four spacings of the lower half of the modes. The modes have Bose–Einstein statistics, and the structure is frozen at every temperature. Anharmonicity, the long free paths of sound waves, any electrons' heat and a film's interfaces are left out.", "known_error": "It usually reads low, and it failed its check on changes. For about 35 chalcogenide glasses and films at room temperature, it gave a median of about 0.75 of the measured value, and 0.6 to 1.15 for eight in ten. Most bulk selenides read about 0.7, as did Ge₂Sb₂Te₅, the best-measured film, while one laboratory's films and two Te-rich glasses mostly read high. It followed the changes among bulk Ge–Ga–Se glasses, but among like tellurides it did worse than assuming none. Other temperatures are unchecked, and many such glasses soften or crystallise below 600 K.", "at_300_k_w_per_m_k": 0.13, "along_x_y_and_z_at_300_k_w_per_m_k": [0.117, 0.154, 0.121], "by_temperature_w_per_m_k": {"100 K": 0.12, "150 K": 0.126, "200 K": 0.128, "250 K": 0.13, "300 K": 0.13, "400 K": 0.131, "500 K": 0.132, "600 K": 0.132}}, "dielectric_response": {"method": "Perturbation theory in r²SCAN+rVV10 by our DFT code, on one shifted k-point, with the ions' part from the harmonic modes at Γ. One soft mode can dominate that part in a cell.", "known_error": "These weren't checked against measurements, and defect levels in a quenched cell's gap can inflate them. In 99 chalcogenide cells the electronic constant was a median 6% above that of a method in VASP, and the static one 9%.", "electronic_dielectric_constant": 7.61, "static_dielectric_constant": 10.8, "mean_born_charges_e": {"As": 1.64, "Ge": 2.47, "Sb": 2.62, "Se": -0.54}}, "run_times": ["r²SCAN+rVV10 relaxation, perturbation theory with a field and Allen–Feldman sums in our DFT code (100 atoms): 1,309 s on 16 vCPUs (AMD EPYC)."]}